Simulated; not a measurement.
{"formula": "Rb3MgH5", "space_group": "I4/mcm", "property": "spin–orbit splittings at the band edges", "method": {"name": "r²SCAN with spin–orbit coupling", "program": "dft", "known_error": "In our tests on 11 semiconductors with no atom heavier than tellurium, r²SCAN's split-off energies were typically 5% under the measured ones (in Carrier and Wei, arXiv:cond-mat/0403409), while its gaps are usually too narrow, and its spin splittings have had only one test against measurement (Sakano et al., arXiv:1205.3005)."}, "notes": ["The bands, and so the gap, were made self-consistent with spin–orbit coupling, with no atom moved.", "The crystal has an inversion, which with time reversal keeps every level twofold, so no band's spins are split.", "Coordinates of k are in the reciprocal axes of the conventional cell.", "The remaining notes are on the crystal's structure and ground state.", "The gap in r²SCAN is typically 20 to 30% too narrow, by our tests."], "structure": {"cell": {"a": 7.885, "c": 12.296}, "sites": [["Rb", "4a", 0, 0, 0.25], ["Rb", "8h", 0.1794, 0.6794, 0], ["Mg", "4b", 0, 0.5, 0.25], ["H", "4c", 0, 0, 0], ["H", "16l", 0.1308, 0.6308, 0.3418]], "relaxed_in": "r²SCAN", "starting_structure": "a calculated one from the Materials Project"}, "values": {"r²SCAN_gap_without_the_coupling_eV": 3.46, "r²SCAN_gap_with_the_coupling_eV": 3.46, "valence_top_at": "Γ", "conduction_bottom_at": "near k = (0.31, 0.01, 0.01)", "valence_spin_splitting_meV": 0, "valence_spin_splitting_coefficient_α_eV_Å": 0, "conduction_spin_splitting_meV": 0, "conduction_spin_splitting_coefficient_α_eV_Å": 0}, "ground_state": {"method": "r²SCAN", "program": "dft", "energy_above_hull_meV_per_atom": 15, "magnetic_order": "none"}, "notes_on_the_results": {"notes": ["Without the coupling, neither edge is a threefold level that lies clear of the other bands, so no split-off energy is given."]}, "run_times": {"this_property": ["r²SCAN+SOC single point with band energies (18 atoms, 3×3×3 k-mesh, with a search for the band edges over many further k-points): 11 s on 16 vCPUs (AMD EPYC)."]}}